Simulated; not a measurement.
{"formula": "BaGa2", "space_group": "P6/mmm", "property": "surface energy and work function", "of": {"face": "(0 0 0 1)", "terminations": ["Ba, with 2 Ga at 2.57 Å beneath it as cut", "2 Ga, with Ba at 2.57 Å beneath it as cut"]}, "method": {"name": "r²SCAN on a slab", "program": "dft", "known_error": "In our r²SCAN tests, work functions were 0.2 eV too low on average and up to 0.7 (37 faces of 16 crystals), and five elements' mean surface energies within 21% of measurement; compounds' are untested."}, "notes": ["Those differ slightly, which adds to the error of any difference between the runs, and can by itself fail a check.", "The surface stress is rough: in our test on one face of a metal, it went from 0.8 to 1.9 N/m with the mesh and the thickness.", "The cut breaks 35.6 Ba–Ga (3.62 Å) bonds per nm², for the two new faces together.", "The slab's two sides differ, so its energy and stress are their means, and any pair of numbers is in the order of the terminations.", "The slab is bare and stoichiometric. A learned potential (PET-OMat) chose its cut and starting positions, from which r²SCAN relaxed it, with its middle held. A reconstruction may have been missed, and no other thickness was tried."], "caution": "The crystal's structure or ground state is in some doubt; see the notes after the results.", "values": {"mean_surface_energy_J_per_m2": 0.97, "work_function_eV": [2.86, 4.74], "mean_tensile_surface_stress_averaged_over_directions_N_per_m": 0.1, "outer_atoms_move_out_from_slab_middle_A": [{"Ba": -0.26}, {"Ga": -0.07}]}, "structure": {"cell": {"a": 4.411, "c": 5.14}, "sites": [["Ba", "1a", 0, 0, 0], ["Ga", "2d", "1/3", "2/3", 0.5]], "relaxed_in": "r²SCAN", "starting_structure": "a calculated one from the Materials Project", "slab": {"atoms": 9, "thickness_A": 15.4, "surface_cell": {"a": 4.41, "b": 4.41, "gamma": 120.0}}}, "ground_state": {"method": "r²SCAN", "program": "dft", "energy_above_hull_meV_per_atom": 0, "magnetic_order": "none"}, "notes_on_the_results": {"notes": ["Another cut of this face gives 0.85 J/m².", "The remaining notes are on the crystal's structure and ground state.", "Learned potentials relaxed some other structures of this formula and put them higher, and DFT didn't calculate them, so one may still be lower."]}, "run_times": {"this_property": ["The learned potential PET-OMat, first guess at the structure, which DFT may not use (3 atoms): 8 s on 4 vCPUs (Intel Xeon).", "The learned potential PET-OMat, screening and relaxations of candidate slabs, 3 runs (at most 112 atoms): from 21 s (1 face) to 3.4 min (12 faces) on 16 vCPUs (AMD EPYC), summing to 4.2 min.", "r²SCAN relaxation in a fixed cell, 3 runs (cell with vacuum): from 17 s (15 atoms, 81 k-points, 4 steps) to 41 s (24 atoms, 36 k-points, 4 steps) on 16 vCPUs (AMD EPYC), summing to 85 s.", "r²SCAN relaxation in a fixed cell (9 atoms, 81 k-points, cell with vacuum, 5 steps): 26 s on 4 vCPUs (AMD EPYC).", "r²SCAN single point, 3 runs: from 17 s (6 atoms, 1,352 k-points) to 57 s (24 atoms, 78 k-points, cell with vacuum) on 16 vCPUs (AMD EPYC), summing to 1.8 min.", "r²SCAN single point, 4 runs: from 11 s (3 atoms, 13×13×13 k-mesh) to 53 s (3 atoms, 2,288 k-points) on 4 vCPUs (AMD EPYC), summing to 2.2 min.", "r²SCAN single point (18 atoms, 104 k-points, cell with vacuum): 42 s on 16 vCPUs (AMD EPYC).", "Together these used 2.3 vCPU-hours.", "These runs were for 4 cuts of its faces together."]}}